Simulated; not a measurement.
{"formula": "Mg2TiO4", "space_group": "Fd-3m", "property": "doping limits", "method": {"name": "r²SCAN supercells of the charged native defects, at one k-point, corrected for their size, and set against HSE06's band edges", "program": "VASP 6.6.1, with our DFT code for the band edges and the permittivity, and pydefect 0.10.1 for the correction", "known_error": "Where two crystals' limits differed by 0.75 eV or more, the one with the lower value had reached the higher measured carrier density in 26 of 26 p-type pairs, mostly against three oxides, and 36 of 47 n-type ones, and in wide gaps the limits can be too hopeful by 0.7 eV or more."}, "notes": ["A limit is the Fermi level at which the first of these native defects costs nothing, and says nothing of whether a dopant dissolves or is shallow.", "Aligned by the mean electrostatic potential, HSE06's valence-band top lies 0.76 eV below r²SCAN's, and its conduction-band bottom 0.56 eV above r²SCAN's, whose gap is 4.97 eV with the supercell's settings. HSE06 can make a gap this wide too narrow, and both limits too hopeful. In our tests the limits were up to 0.7 eV too hopeful in main-group oxides and nitrides, and the gaps fell shortest in salts, while those of titanates and a tantalate were about right. The chemical potentials are bounded by the crystal's competing phases, calculated in our DFT code with r²SCAN at 0 K, and by O₂ at 1000 K and 1 bar, with free energies from CODATA and the NIST-JANAF tables. Any lower form of its own formula is ignored.", "The remaining notes are on the crystal's structure and ground state.", "In a wide-gap oxide of Ti, V, Nb, Ta, Mo or W, the gap in r²SCAN is typically 0 to 15% below the measured edge of absorption, by our tests."], "caution": "Some of these results are doubtful; see the notes after them.", "values": {"host_band_gap_eV": 6.3, "p_type_limit_above_valence_band_eV": 1.95, "n_type_limit_below_conduction_band_eV": 0.54, "growth_for_these_limits": "the best for each doping", "are_only_lower_bounds": true}, "structure": {"origin_choice": 2, "cell": {"a": 8.378}, "sites": [["Mg", "16c", 0, 0, 0], ["Ti", "8b", 0.375, 0.375, 0.375], ["O", "32e", 0.2482, 0.2482, 0.2482]], "relaxed_in": "r²SCAN", "starting_structure": "a calculated one from the Open Quantum Materials Database"}, "ground_state": {"method": "r²SCAN", "program": "our DFT code", "energy_above_hull_meV_per_atom": 0, "magnetic_order": "none"}, "notes_on_the_results": {"notes": ["The limits are from vacancies of Mg, Ti and O; the vacancy of a whole TiO₄ ion; interstitial Mg, Ti and O; the antisites O on Mg, O on Ti, Mg on O, Ti on O, Ti on Mg and Mg on Ti. Net charges are in brackets, with any spin. With its electrons paired, each is taken at its usual charges, or, if it has none, at growing charges of both signs, up to one that is too great for it, and beyond 4 only as far as its ions' full charges lead. Unpaired electrons are tried where one of those states has a level for them. A listed state needn't be the defect's stable one anywhere in the gap, and at a high charge may include carriers that the host traps beside it. No molecular ion was calculated as an interstitial. The supercell has 84 atoms, and its images lie 10.3 Å apart. There, at one mean-value k-point, away from Γ, VASP relaxed 77 defect structures with PBEsol, and then, with r²SCAN, each defect's best at each charge that it held. A relaxation stops, often at its first step in the second functional, once it is predicted to gain under 4 meV more in the first or 8 meV in the second, and that gain is counted. One that runs out of steps may have up to 50 meV left. The size correction (after Kumagai and Oba) uses a static permittivity of 9.6.", "p-type limit: 1.95 eV, counted from the valence-band top into the gap. With the Fermi level there, Ti on Mg (2+) costs nothing. This is in the growth that favours p-type doping most, with chemical potentials, counted from the elements at 0 K, of −4.85 eV for Mg, −8.06 eV for Ti and −1.10 eV for O, in equilibrium with O₂ gas at 1000 K and 1 bar, solid MgO from the Materials Project and solid MgTiO₃ from the Materials Project.", "In that growth, with the Fermi level at the valence-band top, the formation energies, in the order in which the donors would pin it, are −3.90 eV for Ti on Mg (2+), −4.33 eV for interstitial Ti (4+), −3.63 eV for the TiO₄ vacancy (4+), −3.54 eV for Ti on O (6+), −2.24 eV for Mg on O (4+), −1.58 eV for interstitial Ti (3+, spin 1/2), −0.86 eV for the O vacancy (2+), −1.93 eV for Ti on O (5+, spin 1/2), −0.33 eV for Ti on Mg (+, spin 1/2), −0.20 eV for interstitial Mg (2+), 0.44 eV for Mg on O (3+, spin 1/2), 1.35 eV for Ti on O (4+), 4.41 eV for O on Ti (4+), 3.66 eV for Ti on O (3+, spin 1/2), 3.68 eV for O on Ti (3+, spin 1/2), 4.30 eV for O on Mg (3+, spin 3/2), 1.57 eV for the O vacancy (+, spin 1/2), 3.71 eV for Mg on O (2+, spin 1), 4.52 eV for O on Mg (2+, spin 1), 4.70 eV for O on Ti (2+), 7.24 eV for Ti on O (2+), 3.84 eV for interstitial Mg (+, spin 1/2), 5.06 eV for O on Mg (+, spin 1/2), 6.39 eV for O on Ti (+, spin 1/2), 7.87 eV for Mg on O (+, spin 1/2) and 11.44 eV for Ti on O (+, spin 1/2). Where a defect costs more at a greater charge, by these energies it never takes that charge with the Fermi level in the gap. Ti on Mg (2+) has 6 O at 1.97 Å, where Mg had 6 O at 2.08 Å.", "n-type limit: 0.54 eV, counted from the conduction-band bottom into the gap. With the Fermi level there, the Mg vacancy (2−) costs nothing. This is in the growth that favours n-type doping most, with chemical potentials, counted from the elements at 0 K, of −1.30 eV for Mg, −0.96 eV for Ti and −4.65 eV for O, in equilibrium with solid MgO from the Materials Project, solid MgTiO₃ from the Materials Project and solid TiO from the Materials Project.", "In that growth, with the Fermi level at the conduction-band bottom, the formation energies, in the order in which the acceptors would pin it, are −1.09 eV for the Mg vacancy (2−), −1.06 eV for Mg on Ti (2−), 1.59 eV for O on Mg (4−), 2.20 eV for the Ti vacancy (4−), 1.52 eV for interstitial O (2−), 3.61 eV for O on Mg (3−, spin 1/2), 8.90 eV for O on Ti (6−), 7.84 eV for O on Ti (5−, spin 1/2), 9.43 eV for O on Ti (4−), 5.21 eV for O on Mg (2−), 3.20 eV for Mg on Ti (−, spin 1/2), 10.38 eV for O on Ti (3−, spin 1/2), 3.61 eV for the Mg vacancy (−, spin 1/2), 4.08 eV for interstitial O (−, spin 1/2), 12.56 eV for O on Ti (2−, spin 1), 8.90 eV for O on Mg (−, spin 1/2) and 15.43 eV for O on Ti (−, spin 1/2). Where a defect costs more at a greater charge, by these energies it never takes that charge with the Fermi level in the gap. For the Ti vacancy (3−) there is only a rough estimate from PBEsol, by which it would pin the Fermi level later. Around the Mg vacancy (2−), its 6 nearest O (at first 2.08 Å away) move about 0.15 Å outwards.", "Interstitial Ti (5+) and O on Mg (4+) are left out, since each doesn't hold that charge here, and takes electrons from the valence band or from distant atoms. Mg on O (2−), Mg on O (−), Ti on O (2−) and Ti on O (−) are left out, since each doesn't hold that charge here, and gives electrons to the conduction band or to distant atoms. Whether a defect holds a charge was tested only in PBEsol or r²SCAN, so a state that is left out might be held with the Fermi level between r²SCAN's band edge and HSE06's. The n-type limit lies beyond r²SCAN's own band edge, so such a state could pin the Fermi level sooner.", "A self-trapped electron in the perfect crystal, which isn't counted here, costs nothing with the Fermi level 1.04 eV below the conduction-band bottom, so by this method it pins the Fermi level there first."]}, "run_times": {"this_property": ["Our DFT code, r²SCAN single point (14 atoms, 4×4×4 k-mesh): 5 s on 4 vCPUs (AMD EPYC).", "Our DFT code, HSE06 single point with band energies (14 atoms, 4×4×4 k-mesh, bands at 1 k-point): 31 s on 16 vCPUs (AMD EPYC).", "Our DFT code, r²SCAN single point with band energies (14 atoms, 5×5×5 k-mesh, bands at 4 k-points): 9 s on 4 vCPUs (AMD EPYC).", "Our DFT code, r²SCAN DFPT Γ-point phonons, permittivity and Born charges with their ground state (14 atoms, 4×4×4 k-mesh, further k-points of its own for the field's response): 22 s on 16 vCPUs (AMD EPYC).", "pydefect, finite-size charge corrections, 125 runs: 2 to 4 s each on 4 vCPUs, summing to 5.3 min.", "Its runs, timed or not, include those on the perfect crystal, and any on an element, but not those behind its hull of competing phases."]}}